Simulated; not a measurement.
{"formula": "GaN", "space_group": "P6_3mc", "property": "a dopant's or impurity's charge states, levels and formation energy", "of": {"defect": "Zn on Ga's site"}, "series": ["Guests on Ga's site in GaN (P6_3mc)", "Zn on Ga's site in different crystals"], "results": {"r²SCAN": {"method": {"name": "r²SCAN supercell at one k-point, searched from several starting structures in PBEsol, corrected for its size, and set against HSE06's band edges, with the energies of the states that are stable or nearly so from a larger supercell of 140 atoms", "program": "VASP 6.6.1 for the supercells and the alignment of the band edges, and our DFT code for the host's permittivities, gap in HSE06 and competing phases, with our own scripts for the search, the relaxations and the size correction", "known_error": "As it's run here, 23 levels of single acceptors were 0.20 eV from measured ones on average, or 48% of their mean depth, and mostly too deep. It gave no value for 1 more, which may be the harder ones. The tests of the method as it's run here weren't blind: the calculation, and our rules for which values count, were refined after results on those cases had been seen, though nothing was fitted to them. With earlier builds and no larger supercell, a blind test missed our pass mark on 15 acceptors, whose depths were 0.20 eV from measured ones on average (75% of the mean depth), and mostly too large. Localised holes have come out as much as 0.8 eV too deep, which for Zn in Ga₂O₃ was 108% of the measured depth. Formation energies were checked only for 8 interstitial 3d metals in Si, and were 0.43 eV (16%) from measured ones on average, and mostly too low.", "formation_energies": "They are VASP's, all lowered by 0.01 eV, which is our DFT code's difference from it on single points at a charge of −1, each with its own elements. That is because VASP's PAW files here are lighter."}, "values": {"host_band_gap_in_HSE06_eV": 3.21, "stable_charges": [0, -1], "further_charges_may_be_stable": true, "transition_levels": [{"charges": "0/-1", "rests_on": "the carrier's orbital in the distorted cell without it, which avoids self-interaction", "above_valence_band_eV": 0.57, "below_conduction_band_eV": 2.65, "kind": "hole localised at the defect"}], "formation_energy_with_fermi_level_at_valence_band_top_eV": {"0": 2.57, "-1": 3.14}, "formation_energy_with_fermi_level_in_mid_gap_eV": 1.53, "growth_for_these_energies": {"favours_the_defect": "most", "chemical_potentials_from_elements_at_0_K_eV": {"Zn": 0.0, "Ga": -0.27}, "in_equilibrium_with": ["N₂ gas at 1000 K and 1 bar", "elemental Zn"]}, "unpaired_electrons": {"0": 1, "-1": 0}}, "bader_charges": {"method": "Bader's partition of r²SCAN's density in our DFT code, on VASP's structures and spins, in units of e. They are usually much smaller than formal charges.", "by_the_cell's_charge": {"−1": {"guest": 1.12, "atom_that_it_replaces": 1.67, "nearest_neighbours": [{"element": "N", "count": 4, "mean_charge": -1.66, "in_the_perfect_crystal": -1.67}]}}}, "second_code": {"method": "Our DFT code repeated the stable states in r²SCAN as single points on VASP's structures and spins, with its own PAW files and its own energies of the elements. It then searched each for a lower electronic state, with the spin free and the atoms held. The structures, the band edges, any change in a larger supercell and any hydrogen-like estimate are taken from the first calculation, so those aren't checked. For a localised carrier only the closed shell at its structure was repeated, since its energy is taken from that.", "levels_above_valence_band": {"(0/−1)": {"VASP_eV": 0.57, "dft_eV": 0.56, "difference_as_percent_of_the_gap": -0.3}}, "formation_energy_from_the_elements_in_mid_gap": {"VASP_eV": 1.81, "dft_eV": 1.8, "difference_as_percent": -0.4}, "search_by_charge": {"−1": "It found no state more than 0.05 eV lower."}}}, "HSE06": {"method": {"name": "HSE06 supercell at one k-point, with the atoms relaxed from where r²SCAN left them after a search in PBEsol, and corrected for its size, with r²SCAN's changes of energy in a larger supercell of 140 atoms", "program": "Our DFT code, after the semilocal runs in VASP 6.6.1, with our own scripts for the search, the relaxations and the size correction", "known_error": "As it's run here, 22 levels of single acceptors were 0.12 eV from measured ones on average, or 29% of their mean depth. It gave no value for 2 more, which may be the harder ones. The tests of the method as it's run here weren't blind: the calculation, and our rules for which values count, were refined after results on those cases had been seen, though nothing was fitted to them. It usually binds a localised hole less deeply than the study in r²SCAN does."}, "values": {"host_band_gap_eV": 3.21, "stable_charges": [0, -1], "further_charges_may_be_stable": true, "transition_levels": [{"charges": "0/-1", "above_valence_band_eV": 0.3, "below_conduction_band_eV": 2.91}], "capture_of_a_carrier": {"charge_before": 0, "captures": "electron", "zero_phonon_line_eV": 2.91, "relaxation_energy_eV": 0.35, "mean_phonon_energy_meV": 60, "huang_rhys_factor": 5.8, "classical_barrier_to_nonradiative_capture_eV": 4.71, "emission_peak_if_radiative_eV": 2.56, "emission_width_at_300_K_eV": 0.38}}}, "DD-RSH-CAM": {"method": {"name": "DD-RSH-CAM supercell at one k-point, with the atoms relaxed from where r²SCAN left them after a search in PBEsol, and from its own state with a further hole, and corrected for its size, with r²SCAN's changes of energy in a larger supercell of 140 atoms", "program": "Our DFT code, after the semilocal runs in VASP 6.6.1, with our own scripts for the search, the relaxations and the size correction", "known_error": "As it's run here, 20 levels of single acceptors were 0.53 eV from measured ones on average, or 122% of their mean depth, and mostly too deep. We count that as a miss. It gave no value for 4 more, which may be the harder ones. The tests of the method as it's run here weren't blind: the calculation, and our rules for which values count, were refined after results on those cases had been seen, though nothing was fitted to them. Localised holes have come out over 1 eV too deep, which for Li in MgO is over 150% of the measured depth."}, "values": {"host_band_gap_eV": 3.63, "stable_charges": [1, 0, -1], "further_charges_may_be_stable": true, "transition_levels": [{"charges": "+1/0", "above_valence_band_eV": 0.18, "below_conduction_band_eV": 3.46}, {"charges": "0/-1", "above_valence_band_eV": 0.68, "below_conduction_band_eV": 2.96}], "capture_of_a_carrier": {"charge_before": 0, "captures": "electron", "zero_phonon_line_eV": 2.96, "relaxation_energy_eV": 0.63, "mean_phonon_energy_meV": 53, "huang_rhys_factor": 11.8, "classical_barrier_to_nonradiative_capture_eV": 2.14, "emission_peak_if_radiative_eV": 2.32, "emission_width_at_300_K_eV": 0.49}}}}, "agreement": "The functionals r²SCAN, HSE06 and DD-RSH-CAM agree that this defect can turn negative (an acceptor level), but not on whether it can also turn positive (a donor level): in r²SCAN and HSE06 it is stable at a charge of 0 and −1; in DD-RSH-CAM at +1, 0 and −1. A level counts here however deep it is, and needn't dope the crystal. In HSE06 a state at a disputed charge isn't counted, so that difference may not be real. Further charges may be stable in each. The one level that can be compared is (0/−1): r²SCAN, HSE06 and DD-RSH-CAM put it 18%, 9% and 19% of the way up their gaps, and differ by 10% of the gap. These results aren't independent: the hybrids start from r²SCAN's structures and spins, from each other's, or from their own with a further hole, and try no other charge, and r²SCAN takes HSE06's band edges.", "formation_energy_from_the_elements_in_mid_gap": {"about": "The guest comes from its element at 0 K, and any atom that it replaces returns to its own, so no compound limits their chemical potentials. The Fermi level is in the middle of HSE06's gap, and each method has its own lowest charge there. The elements have r²SCAN's structures and magnetic orders in each method, but for weak moments and moves worth under 0.05 eV, and any change that r²SCAN found in a larger supercell is added in each, unless the notes on HSE06 say otherwise. Unless it's noted otherwise, the r²SCAN and rev-vdW-DF2 values are VASP's, shifted by our DFT code's difference from it on single points in r²SCAN. The HSE06 value comes from the same code and supercells as its levels, with no dispersion forces. The rev-vdW-DF2 value comes from single points in VASP on r²SCAN's structures and spins, at each charge within 0.5 eV of the lowest in r²SCAN. HSE06's and rev-vdW-DF2's formation energies haven't been checked against measurements.", "r²SCAN": {"program": "VASP, shifted towards our DFT code", "charge": -1, "energy_eV": 1.8}, "HSE06": {"program": "our DFT code", "charge": -1, "energy_eV": 1.84, "by_charge_with_fermi_level_at_valence_band_top_eV": {"0": 3.15, "−1": 3.45}}, "rev-vdW-DF2": {"program": "VASP, shifted towards our DFT code", "charge": -1, "energy_eV": 1.72}, "agreement": {"on_the_sign": "they agree", "spread_eV": 0.12, "spread_as_percent_of_the_mean_size": 7}}, "explaining_quantities": {"about": "These are for the first supercell, and the charges that came out stable, except those whose energy is only an estimate. Each functional relaxes from the last one's structure, and stops once it's predicted to gain under 8 meV more (16 in r²SCAN, after its first step), so distances may be a few hundredths of an Å off its own minimum, or still the last one's. One k-point can split bonds that should be equal, by as much as 6% for a soft centre in a narrow gap, and so a splitting of that size doesn't show a real distortion. A guest's move off its site may be false too. Orbitals are Kohn–Sham ones at the supercell's one k-point, which misses the band edges, and count from that functional's own valence-band top with no correction for the cell's charge, so they aren't transition levels. The nearest atoms needn't all be bonded.", "host_band_edges_on_r²SCAN's_structure_with_the_mean_potentials_aligned": {"r²SCAN": {"valence_band_top_eV": 0.0, "conduction_band_bottom_eV": 2.33}, "HSE06": {"valence_band_top_eV": -0.56, "conduction_band_bottom_eV": 2.65}}, "host_static_permittivity_in_r²SCAN_principal_values": [9.6, 9.6, 10.6], "r²SCAN": {"moments_and_shares": "within VASP's atomic spheres", "nearest_atoms_of_the_replaced_atom_Å": {"N": [1.95, 1.95, 1.95, 1.95]}, "by_charge": {"0": {"nearest_atoms_Å": {"N": [1.99, 1.99, 1.99, 2.06]}, "guest_off_its_site_Å": 0.05, "largest_move_of_a_host_atom_Å": 0.06, "percent_of_the_trapped_carrier_on_the_guest": 13}, "-1": {"nearest_atoms_Å": {"N": [2.01, 2.01, 2.01, 2.02]}, "guest_off_its_site_Å": 0.01, "largest_move_of_a_host_atom_Å": 0.07, "the_cell's_moment_μB": 0, "highest_filled_orbital": {"eV": 0.2, "percent_on_the_guest": 11}, "lowest_empty_orbital": {"eV": 3.44, "percent_on_the_guest": 0}}}}, "HSE06": {"moments_and_shares": "Hirshfeld's and Voronoi's, in our DFT code", "nearest_atoms_of_the_replaced_atom_Å": {"N": [1.95, 1.95, 1.95, 1.95]}, "by_charge": {"0": {"nearest_atoms_Å": {"N": [1.99, 1.99, 2.0, 2.09]}, "guest_off_its_site_Å": 0.06, "largest_move_of_a_host_atom_Å": 0.09, "the_cell's_moment_μB": 1, "moment_on_the_guest_μB": 0.07, "highest_filled_orbital": {"eV": -0.13, "percent_on_the_guest": 3}, "lowest_empty_orbital": {"eV": 0.71, "percent_on_the_guest": 8}}, "-1": {"no_atom_moved_in_this_functional": true, "nearest_atoms_Å": {"N": [2.01, 2.01, 2.01, 2.02]}, "guest_off_its_site_Å": 0.01, "largest_move_of_a_host_atom_Å": 0.07, "the_cell's_moment_μB": 0, "highest_filled_orbital": {"eV": 0.11, "percent_on_the_guest": 6}, "lowest_empty_orbital": {"eV": 4.33, "percent_on_the_guest": 1}}}}, "DD-RSH-CAM": {"moments_and_shares": "Hirshfeld's and Voronoi's, in our DFT code", "nearest_atoms_of_the_replaced_atom_Å": {"N": [1.95, 1.95, 1.95, 1.95]}, "by_charge": {"+1": {"nearest_atoms_Å": {"N": [1.93, 1.94, 2.15, 2.25]}, "guest_off_its_site_Å": 0.17, "largest_move_of_a_host_atom_Å": 0.17, "the_cell's_moment_μB": 2, "moment_on_the_guest_μB": 0.1, "highest_filled_orbital": {"eV": -0.28, "percent_on_the_guest": 0}, "lowest_empty_orbital": {"eV": 1.28, "percent_on_the_guest": 8}}, "0": {"nearest_atoms_Å": {"N": [1.98, 1.99, 1.99, 2.22]}, "guest_off_its_site_Å": 0.13, "largest_move_of_a_host_atom_Å": 0.15, "the_cell's_moment_μB": 1, "moment_on_the_guest_μB": 0.05, "highest_filled_orbital": {"eV": -0.15, "percent_on_the_guest": 2}, "lowest_empty_orbital": {"eV": 1.75, "percent_on_the_guest": 8}}, "-1": {"nearest_atoms_Å": {"N": [2.02, 2.02, 2.02, 2.03]}, "guest_off_its_site_Å": 0.01, "largest_move_of_a_host_atom_Å": 0.09, "the_cell's_moment_μB": 0, "highest_filled_orbital": {"eV": 0.06, "percent_on_the_guest": 4}, "lowest_empty_orbital": {"eV": 4.86, "percent_on_the_guest": 1}}}}}, "structure": {"host": {"relaxed_in": "r²SCAN", "relaxed_by": "our DFT code", "cell": {"a": 3.184, "c": 5.184}, "sites": [["Ga", "2b", "1/3", "2/3", 0], ["N", "2b", "1/3", "2/3", 0.3768]], "starting_structure": "a calculated one from the Materials Project"}, "defect_in_r²SCAN": {"supercell_vectors_Å": [[9.552, 0.0, 0.0], [4.776, 8.272, 0.0], [0.0, 0.0, 10.369]], "the_16_nearest_atoms_from_the_guest_by_charge_Å": {"0": [["N", -0.05, 1.86, -0.69], ["N", -0.04, -0.03, 1.99], ["N", 1.59, -0.98, -0.69], ["N", -1.67, -0.98, -0.69], ["Ga", 1.55, 2.72, -0.02], ["Ga", 3.14, -0.02, -0.02], ["Ga", -0.05, 1.8, 2.57], ["Ga", 1.54, -0.95, 2.57], ["Ga", -1.62, 2.73, -0.02], ["Ga", -0.05, 1.81, -2.61], ["Ga", 1.56, -2.78, -0.02], ["Ga", -1.62, -0.95, 2.58], ["Ga", 1.55, -0.96, -2.62], ["Ga", -3.21, 0.0, -0.01], ["Ga", -1.61, -2.79, -0.01], ["Ga", -1.63, -0.95, -2.64]], "-1": [["N", 0.0, 1.9, -0.67], ["N", -1.64, -0.95, -0.67], ["N", 1.64, -0.95, -0.67], ["N", -0.01, -0.01, 2.02], ["Ga", -0.01, 1.82, 2.58], ["Ga", 1.57, -0.92, 2.58], ["Ga", -1.59, -0.92, 2.58], ["Ga", -0.01, 1.83, -2.58], ["Ga", 1.59, -0.92, -2.58], ["Ga", 1.58, 2.75, -0.01], ["Ga", 3.17, -0.01, -0.01], ["Ga", -1.58, 2.75, -0.02], ["Ga", -3.17, -0.01, -0.02], ["Ga", -1.59, -2.74, -0.02], ["Ga", 1.59, -2.74, -0.01], ["Ga", -1.6, -0.92, -2.58]]}}}, "notes": {"on all the methods": ["Charges from +3 to −1 were calculated, in a supercell of 72 atoms whose images lie 9.6 Å apart. There, at one mean-value k-point, away from Γ, VASP relaxed 29 defect structures with PBEsol, and then, with r²SCAN, the best at each charge that the defect held. A relaxation stops, often at its first step in the second functional, once it is predicted to gain under 4 meV more in the first or 8 meV in the second (16 after its first step), and that gain is counted. One that runs out of steps may have up to 50 meV left. The size correction (after Kumagai and Oba) uses a static permittivity of 9.6 to 10.6 by axis. Of the structures in PBEsol, 8 began from random distortions, at charges of 0 and −1. Where PBEsol left other forms near the best there, the lowest few were relaxed in r²SCAN too. Last, one in PBEsol began from the best structure of a nearby charge. That stage found no clearly lower state that is counted.", "Only the nearest neighbours are listed, so longer bonds may be left out.", "Every value leaves out spin–orbit coupling, which in r²SCAN hardly changes the host's gap.", "The host was relaxed with its symmetry kept. On a coarser k-mesh that both codes took, VASP's gap with the supercell's PAW files differs from our DFT code's in HSE06 by −0.009 eV (−0.3%), and in DD-RSH-CAM by −0.003 eV (−0.1%).", "DD-RSH-CAM's share of exact exchange comes from the electronic permittivity in r²SCAN, and wasn't made self-consistent. Fitted to the screening in the random-phase approximation on r²SCAN's bands, its inverse range is 1.44 Å⁻¹.", "The search can still miss a lower structure. In 91 settled defects of a random sample, twelve further random starting structures at each charge that they held lowered the least energy at some Fermi level by over 0.1 eV in 11, in r²SCAN's first supercell. The median of those falls was 0.4 eV (17% of the gap), and the largest 1.9 eV. Counting unstable charges too, 27 of 424 states fell by over 0.1 eV. This record's values include no such further random structures.", "To scale any error here, 0.1 eV is 3.1% of this crystal's gap in HSE06. The tests and other runs of ours that the methods' notes cite mostly used earlier builds of the programs."], "on r²SCAN": ["Aligned by the mean electrostatic potential, HSE06's valence-band top lies 0.56 eV below r²SCAN's, and its conduction-band bottom 0.32 eV above r²SCAN's, whose gap is 2.33 eV with the supercell's settings. Unless it is said below, a deep level stays put while those edges move, so its depth changes by that edge's shift.", "With r²SCAN, VASP also relaxed the states that are stable or nearly so in a larger supercell, of 140 atoms whose images lie 12.2 Å apart, and corrected them likewise. That changed their energies by +0.09 eV at 0, +0.19 eV at 0 with the hole trapped and −0.04 eV at −1. The results include those changes, while the structures are the first cell's. Any other charge takes the change of the nearest one that was repeated without a trapped carrier. Counting from the valence-band top, the first cell alone gave (0/−1) at 0.79 eV. A still larger cell might move (0/−1) by up to as much again, either way.", "At the level (0/−1) the hole is localised on and around one N (one with 3 Ga and 1 Zn neighbours). Its energy is taken from the orbital that it empties, in the distorted cell with that orbital filled, since r²SCAN would spread it out, and moves with the valence-band top from r²SCAN to HSE06. It isn't known whether the defect can turn positive, since no starting structure put a second hole into the first one's distortion.", "At a charge of −1, it has 4 N at 2.01 Å, where Ga had 4 N at 1.95 Å. At a charge of 0 the defect has the localised hole. 25% of its orbital is on one N, with 13% on one Zn and 25% in all on three more N nearby. The first N's 3 bonds to Ga, of 1.91 Å, lengthen by 0.03 Å, and its bond to Zn, of 2.01 Å, lengthens by 0.05 Å.", "The following capture's numbers are only for information, and aren't settled, since the carrier is loosely trapped, and in an earlier test in GaN such a one's emission came out 0.8 eV too low, or 23% of its gap. At a charge of 0 the defect can capture an electron from the conduction-band bottom, which frees 2.65 eV. The atoms then move, by 0.8 amu^½ Å in mass-weighted distance, and give 0.27 eV to phonons, so the emission peaks at 2.38 eV. That relaxation includes its change of −0.03 eV from the first supercell to the larger one in r²SCAN, since that cell changed the two charges' energies unequally. Of the first supercell's 0.30 eV, 0.15 eV is the correction for the cell's size, mostly for the ions' polarisation beyond it. The motion and its forces are only those within the cell. By the forces that set off that motion, the phonons' mean energy is 62 meV, and so the Huang–Rhys factor is 4.3. That makes the band 0.30 eV wide at half its height in the cold, and 0.33 eV at 300 K. The two states' parabolas cross 5.3 eV up, which is the classical barrier to capture without light. Any error in HSE06's gap passes into these energies.", "N₂ is taken as no richer than at 1000 K and 1 bar, and all else is at 0 K. With the Fermi level less than 0.07 eV below the conduction-band bottom its energy is below zero, so it would form until it had pushed the Fermi level back.", "In GaN, two holes that spread as far over their neighbours as this one still came out about 0.2 eV too deep, or 6% of its gap, in the larger supercell. HSE06 often makes so wide a gap too narrow, by a few tenths of an eV or, in the widest, by over 2 eV, so levels may lie further from one edge or both than is given, and one just inside the true gap may be missed. The edges' error also passes into the formation energies of charged states, and of those with a shallow or localised carrier.", "The chemical potentials rest on energies at 0 K in r²SCAN, by our DFT code, of the elements, the host and any competing phases, each relaxed within its symmetry and searched for lower magnetic states in small cells. Those phases were picked from lists of known and predicted crystals by earlier calculations and learned potentials' estimates, so one may have been missed. Unmeasured cells that seem to be only the host with a little of the guest weren't counted."], "on HSE06": ["Our DFT code then relaxed the perfect cell and six of the defect's structures in HSE06, on the same lattice. The perfect cell's atoms hardly moved. The valence-band top and the gap of 3.21 eV are HSE06's by our DFT code for the crystal's own cell, whose atoms were relaxed likewise, but on a k-mesh and with its symmetry kept. That hardly changed the gap.", "At each structure's end our DFT code searched for a lower electronic state, with the net spin free. The atoms were held in that search, so it can miss a state that is lower only once they have moved. For the states that count it found none more than 0.03 eV lower.", "With r²SCAN, VASP also relaxed the states that are stable or nearly so in a larger supercell, of 140 atoms whose images lie 12.2 Å apart, and corrected them likewise. That changed their energies by +0.19 eV at 0 and −0.04 eV at −1. HSE06 wasn't run in that cell, and its energies at those charges are given the same changes. A still larger cell might move a level by up to as much again, either way. Any other charge takes the change of the nearest one that was repeated without a trapped carrier. Where its own hole is spread and not trapped, that state takes the change of the one without it.", "As the Fermi level rises through the gap, the defect's charge goes from 0 to −1. (0/−1) lies 0.30 eV above the valence-band top and 2.91 eV below the conduction-band bottom. No positive state was found to be stable in the gap (but no starting structure put a second hole into the first one's distortion).", "Counting from the valence-band top, the study from r²SCAN's energies, in the same gap, has (0/−1) at 0.57 eV. That study's energy at a charge of 0 isn't plain r²SCAN's, whose self-interaction tends to spread a carrier. The trapped hole's energy is taken from its orbital, as calculated in the same structure without that carrier.", "At a charge of −1, it has 4 N at 2.01 Å, where Ga had 4 N at 1.95 Å. At a charge of 0, with one unpaired electron and 37% of the atoms' spin on one N, it has 4 N at 1.99 to 2.09 Å, where Ga had 4 N at 1.95 Å.", "The defect's own relaxation in HSE06 gained 0.11 eV at +3, 0.02 eV at +2, 0.02 eV at 0 and 0.00 eV at −1. With self-interaction taken out, the study in r²SCAN traps a hole 0.57 eV from the valence-band top, at a charge of 0. Methods can differ by half an eV or more on such a carrier, even on one structure.", "At a charge of 0 the defect can capture an electron from the conduction-band bottom, which frees 2.91 eV. The atoms then move, by 1.0 amu^½ Å in mass-weighted distance, and give 0.35 eV to phonons, so the emission peaks at 2.56 eV. Of that relaxation, 0.16 eV is the correction for the cell's size, mostly for the ions' polarisation beyond it. The motion and its forces are only those within the cell. By the forces that set off that motion, the phonons' mean energy is 60 meV, and so the Huang–Rhys factor is 5.8. That makes the band 0.34 eV wide at half its height in the cold, and 0.38 eV at 300 K. The two states' parabolas cross 4.7 eV up, which is the classical barrier to capture without light. Any error in HSE06's gap passes into these energies. Stiff modes rule the phonons' mean energy, so the Huang–Rhys factor is a lower bound. This hybrid's light, as it's calculated here, wasn't checked against measurement.", "These further numbers aren't settled. A state at a charge of +1 isn't counted, since a carrier is held only weakly or loosely, and a distortion that wasn't calculated might trap it. If it is counted, then by HSE06's own states, at +3, +2, +1, 0 and −1, the uncounted state at a charge of +1 misses being stable by 0.00 eV. The energy of so spread a hole depends on the cell. At its one k-point, the perfect crystal's highest filled level lies 0.18 eV below the valence-band top, and the hole gains up to 0.16 eV by exchange with itself.", "HSE06 often makes so wide a gap too narrow, by a few tenths of an eV or, in the widest, by over 2 eV, so levels may lie further from one edge or both than is given, and one just inside the true gap may be missed.", "The search can miss holes that are trapped on separate anions, and the hybrid was given a further start for them only where its notes say so, on one choice of atoms. So a state with several holes may lie lower than any here, by some tenths of an eV or more, which would move or add levels on the valence band's side."], "on DD-RSH-CAM": ["Our DFT code then relaxed the perfect cell and seven of the defect's structures in DD-RSH-CAM, on the same lattice. The perfect cell's atoms hardly moved. The valence-band top and the gap of 3.63 eV are DD-RSH-CAM's by our DFT code for the crystal's own cell, whose atoms were relaxed likewise, but on a k-mesh and with its symmetry kept. That hardly changed the gap. DD-RSH-CAM's share of exact exchange falls from 100% at short range to 18% at long range, which is the inverse of the crystal's electronic permittivity, and is half way between at 0.3 Å.", "At each structure's end our DFT code searched for a lower electronic state, with the net spin free. The atoms were held in that search, so it can miss a state that is lower only once they have moved. For the states that count it found none more than 0.03 eV lower.", "At a charge of +1 the defect was also relaxed from this hybrid's state at a charge of 0, with a further hole put on another N nearby, which gave the state that counts, whose gain on relaxing is from there. It takes the larger supercell's change at 0, whatever is said of its own charge.", "With r²SCAN, VASP also relaxed the states that are stable or nearly so in a larger supercell, of 140 atoms whose images lie 12.2 Å apart, and corrected them likewise. That changed their energies by +0.19 eV at 0 and −0.04 eV at −1. DD-RSH-CAM wasn't run in that cell, and its energies at those charges are given the same changes. A still larger cell might move a level by up to as much again, either way. Any other charge takes the change of the nearest one that was repeated without a trapped carrier. Where its own hole is spread and not trapped, that state takes the change of the one without it.", "As the Fermi level rises through the gap, the defect's charge goes from +1 to 0, then −1. (+1/0) lies 0.18 eV above the valence-band top and 3.46 eV below the conduction-band bottom. (0/−1) lies 0.68 eV above the valence-band top and 2.96 eV below the conduction-band bottom.", "Counting from the valence-band top, the study from r²SCAN's energies, in HSE06's gap of 3.2 eV, has (0/−1) at 0.57 eV. That puts (0/−1) 2.65 eV below HSE06's conduction-band bottom. That study's energy at a charge of 0 isn't plain r²SCAN's, whose self-interaction tends to spread a carrier. The trapped hole's energy is taken from its orbital, as calculated in the same structure without that carrier.", "At a charge of −1, it has 4 N at 2.03 Å, where Ga had 4 N at 1.95 Å. At a charge of 0, with one unpaired electron and 57% of the atoms' spin on one N, it has 4 N at 1.98 to 2.22 Å, where Ga had 4 N at 1.95 Å. At a charge of +1, with two unpaired electrons and 54% of the atoms' spin on two N, it has 4 N at 1.93 to 2.25 Å, where Ga had 4 N at 1.95 Å.", "At a charge of +3 it can rearrange, but the best such structure that was found misses being stable by 0.51 eV where it comes nearest: it has 4 N at 1.87 to 2.25 Å, where Ga had 4 N at 1.95 Å, and lies 0.5 Å off the site, and 2 N atoms have moved 1.1 Å off their sites, and two N have formed a bond of 1.25 Å.", "The defect's own relaxation in DD-RSH-CAM gained 0.16 eV at +3, 0.03 eV at +2, 0.42 eV at +1, 0.13 eV at 0 and 0.01 eV at −1. With self-interaction taken out, the study in r²SCAN traps a hole 0.57 eV from the valence-band top, at a charge of 0. Methods can differ by half an eV or more on such a carrier, even on one structure.", "At a charge of 0 the defect can capture an electron from the conduction-band bottom, which frees 2.96 eV. The atoms then move, by 1.7 amu^½ Å in mass-weighted distance, and give 0.63 eV to phonons, so the emission peaks at 2.32 eV. Of that relaxation, 0.16 eV is the correction for the cell's size, mostly for the ions' polarisation beyond it. The motion and its forces are only those within the cell. By the forces that set off that motion, the phonons' mean energy is 53 meV, and so the Huang–Rhys factor is 12. That makes the band 0.43 eV wide at half its height in the cold, and 0.49 eV at 300 K. The two states' parabolas cross 2.1 eV up, which is the classical barrier to capture without light. Any error in DD-RSH-CAM's gap passes into these energies. Stiff modes rule the phonons' mean energy, so the Huang–Rhys factor is a lower bound. This hybrid's light, as it's calculated here, wasn't checked against measurement.", "The search can miss holes that are trapped on separate anions, and the hybrid was given a further start for them only where its notes say so, on one choice of atoms. So a state with several holes may lie lower than any here, by some tenths of an eV or more, which would move or add levels on the valence band's side.", "A further hole began with its spin parallel to the others. "]}, "run_times": ["HSE06 single point, with a search for lower states, in our DFT code (72 atoms): 183 s on 8 vCPUs (AMD EPYC).", "HSE06 relaxation, with a search for lower states, in our DFT code, 3 runs (72 atoms): 93 to 1,445 s each on 8 vCPUs (AMD EPYC, Intel Xeon).", "HSE06 band edges of the host in our DFT code (4 atoms): 6 s on 16 vCPUs (AMD EPYC).", "HSE06 relaxation of the host's own cell in our DFT code (4 atoms): 14 s on 8 vCPUs (Intel Xeon).", "HSE06 band edges of the host in our DFT code (4 atoms): 13 s on 8 vCPUs (AMD EPYC).", "HSE06 relaxation, with a search for lower states, in our DFT code, 4 runs (72 atoms): 15 to 27 s each on one H200.", "DD-RSH-CAM single point, with a search for lower states, in our DFT code (72 atoms): 326 s on 8 vCPUs (AMD EPYC).", "DD-RSH-CAM relaxation, with a search for lower states, in our DFT code, 3 runs (72 atoms): 157 to 1,935 s each on 8 vCPUs (AMD EPYC, Intel Xeon).", "DD-RSH-CAM band edges of the host in our DFT code (4 atoms): 7 s on 16 vCPUs (AMD EPYC).", "DD-RSH-CAM relaxation of the host's own cell in our DFT code (4 atoms): 15 s on 8 vCPUs (AMD EPYC).", "DD-RSH-CAM band edges of the host in our DFT code (4 atoms): 21 s on 8 vCPUs (Intel Xeon).", "DD-RSH-CAM relaxation, with a search for lower states, in our DFT code, 5 runs (72 atoms): 25 to 40 s each on one H200.", "HSE06 single point, with a search for lower states, in our DFT code (72 atoms): 9 s on one H200.", "DD-RSH-CAM single point, with a search for lower states, in our DFT code (72 atoms): 10 s on one H200.", "HSE06 single point of a reference in our DFT code, 2 runs (2 to 4 atoms): 38 to 49 s each on 8 vCPUs (AMD EPYC).", "r²SCAN single point, with a search for lower states, in our DFT code, 3 runs (72 atoms): 29 to 39 s each on 8 vCPUs (AMD EPYC).", "r²SCAN single point of a reference in our DFT code, 2 runs (2 to 4 atoms): 4 to 8 s each on 8 vCPUs (AMD EPYC)."]}